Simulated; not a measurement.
{"formula": "Cu3OF5", "space_group": "P-1", "property": "orbital make-up of the electronic states", "method": {"name": "r²SCAN, with Löwdin's projections of the states", "program": "our DFT code", "known_error": "In our tests on 61 crystals, our DFT code and VASP agreed within 0.05 eV on a centre and 1 point on a share nine times in ten, but another choice of orbitals often changes a share by 10 to 60% of itself, and typically moves a centre by 0.1 eV, or by 0.3 for an early metal's d and 0.7 for a metal's p."}, "notes": ["Our DFT code projects the states on free atoms' orbitals, made orthogonal by Löwdin's method, and our own script averages over energy, so counts and shares are approximate.", "The remaining notes are on the crystal's structure and ground state.", "r²SCAN can choose the wrong magnetic order, or give one to a crystal that really has none."], "caution": "The crystal's structure or ground state is in some doubt; see the notes after the results.", "structure": {"cell": {"a": 5.39, "b": 5.539, "c": 7.609, "alpha": 73.01, "beta": 71.76, "gamma": 70.72}, "sites": [["Cu", "1a", 0, 0, 0], ["Cu", "1b", 0, 0, 0.5], ["Cu", "2i", 0.3074, 0.3766, 0.1681], ["Cu", "2i", 0.3215, 0.3228, 0.6796], ["O", "2i", 0.0152, 0.6698, 0.1513], ["F", "2i", 0.0905, 0.1284, 0.2284], ["F", "2i", 0.2106, 0.2316, 0.4927], ["F", "2i", 0.318, 0.7152, 0.4854], ["F", "2i", 0.379, 0.915, 0.8462], ["F", "2i", 0.4509, 0.4209, 0.8519]], "relaxed_in": "r²SCAN", "starting_structure": "a calculated one from the Materials Project"}, "values": {"filled_shells": null, "shares_of_the_band_edges_percent": null}, "ground_state": {"method": "r²SCAN", "program": "our DFT code", "energy_above_hull_meV_per_atom": 70, "magnetic_order": "antiferromagnetic"}, "notes_on_the_results": {"notes": ["A run for this analysis departs from the ground state's: a moment differs by 0.61 μB. So one of the two isn't converged, or they are in different states. For that reason its figures, which follow, don't count as the crystal's values. Filled states per atom, of the shells that this analysis covers, with their centre, and in brackets their mean energies around the 10% and the 90% mark: Cu 3d, 9.0 electrons at −2.54 eV (−5.54 to −0.84); O 2p, 4.9 electrons at −3.24 eV (−6.06 to −0.51); F 2p, 5.7 electrons at −4.44 eV (−6.45 to −2.01). Energies are from the valence-band top, and states are counted down to −12 eV. A shell may have gaps between its marks, and a little weight in a distant band can pull either one far out.", "A run for this analysis departs from the ground state's: a moment differs by 0.61 μB. So one of the two isn't converged, or they are in different states. For that reason its figures, which follow, don't count as the crystal's values. States within 0.3 eV of the valence-band top: 62% Cu 3d, 18% F 2p, 16% O 2p and 3% in other orbitals. The highest filled state itself is 56% Cu 3d, 23% O 2p, 15% F 2p and 5% in other orbitals. States within 0.3 eV of the conduction-band bottom: 55% Cu 3d, 21% O 2p, 20% F 2p and 4% in other orbitals. The lowest empty state itself is 52% Cu 3d, 27% O 2p, 18% F 2p and 3% in other orbitals. The analysis covers only Cu 3d, O 2p and F 2p, so any other shell, such as the s of Cu, counts among the other orbitals, however large its part.", "The remaining notes are on the crystal's structure and ground state.", "Without a U, the gap in r²SCAN of a compound with moments on an open d shell can be several times too narrow."]}, "run_times": {"this_property": ["Our DFT code, r²SCAN single point with density of states (36 atoms, 140 k-points, 528-point k-mesh for the density of states, spin-polarised): 9.5 min on 16 vCPUs (AMD EPYC).", "Our DFT code, r²SCAN single point with density of states (36 atoms, 528 k-points, spin-polarised): 21 min on 32 vCPUs (Intel Xeon).", "Together these used 14 vCPU-hours."]}}